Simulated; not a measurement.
{"material": "amorphous SiO₂/largely crystalline HfO₂ with an oxide layer of 50% Ce and 50% W", "family": "dipole layers between amorphous silica and largely crystalline hafnia", "design": {"dopant": "Ce", "codopant": "W", "share": 50}, "added_cations_1e14_per_cm2": {"Ce": 3.63, "W": 3.63}, "method": "Learned potentials made this structure. NEP89 quenched the two films, and PET-MAD relaxed them, and then, with every mass set to 25 u, melted the middle of the stack at 5000 K, held it at 3200 K for 4.5 ps, cooled it to 1400 K in 9 ps and then to 100 K, and relaxed it. r²SCAN at 500 eV (PAW, Γ point, dipole correction) then relaxed it for up to 12 steps, towards 0.12 eV/Å. Atoms tagged 0 stayed where the potentials put them, and those tagged 2 moved as one body. The undoped stacks' and crystalline oxides' values were calculated beforehand in the DFT code, with the same PAW files. A threshold shift is the vacuum step of a blank, which is the same stack with a layer of HfO₂, less this stack's.", "check_against_measurements": "This method missed its check: for six elements, differences between mean shifts were 0.32 V off, where 0.25 was allowed and predicting no change gives 0.44. That supports a large change's direction, and not its size. The other quantities are unchecked. No measured shift was compared for Ce. No measured shift was compared for W.", "limits": "There is no silicon channel, gate metal or fixed charge, and the layer was put at the interface by hand. The potentials have no explicit long-range electrostatics. PET-MAD's energies favour large dipoles more than r²SCAN's do, so it probably exaggerates differences between layers. The slab's free faces can set its gap. The melt's height is fixed by an assumed volume for each oxide, which the added thickness mostly repeats.", "note": "This is one small glass. Its step scatters from glass to glass by 0.6 to 1.2 V, depending on the layer, so only the mean of many is a prediction. A state's shares are as the DFT code divides it among the atoms, and another division would give other shares.", "zero_of_the_shifts": "The blank only adds HfO₂ to HfO₂, which should shift nothing, yet its vacuum step lies 0.26 ± 0.05 V from that of the stack with no layer, for an unknown cause. So the zero of these shifts is unsure by about that much, and those from the blank were mostly more negative than the measured ones.", "threshold_shift_of_all_cells_V": {"mean": -0.465, "standard_error": 0.059, "cells": 124, "mean_from_the_stack_with_no_layer": -0.196}, "r2SCAN": {"vacuum_step_hafnia_less_silica_eV": -0.527, "slab_gap_eV": 1.41, "highest_filled_state_shares": {"Si": 0.0, "O": 0.68, "Hf": 0.0, "Ce": 0.32, "W": 0.0}, "lowest_empty_state_shares": {"Si": 0.0, "O": 0.04, "Hf": 0.0, "Ce": 0.96, "W": 0.0}, "threshold_shift_V": -0.713, "largest_force_left_eV_per_angstrom": 0.098, "dopants": {"Ce": {"effective_coordination_number": 4.15, "oxygen_bond_angstrom": 2.138, "share_of_its_oxygens_on_Si": 0.38, "share_of_its_oxygens_on_Hf": 0.31}, "W": {"effective_coordination_number": 4.58, "oxygen_bond_angstrom": 1.838, "share_of_its_oxygens_on_Si": 0.05, "share_of_its_oxygens_on_Hf": 0.68}}, "Si_O_Si_bridges": 43, "oxygens_on_one_Si": 10, "O_O_bonds": 0}, "structure_from_the_learned_potentials": {"cell_angstrom": [10.5, 10.5, 30.0], "elements": "Si Si O O O O Si Si O Si Si Si O O Si O O O O O Si Si Si O Si Si O O Si Si O Si O O O O O Si Si O O O O O O O O O O O Si O Si O O O Si O O O Si O O O O O O O O Si Si O O O O O Hf Hf Hf O O O Hf O O O O O Hf O Hf O Hf O O O O Hf O O Hf O Hf Hf Hf O O Hf Hf O Hf O O O O O Hf O O O O O Hf Hf Hf O Hf O Hf O O O O O O Hf O O O O O Hf O Hf O O O O O Ce O W Ce O O O O W O O O O O O O W Ce O O Ce O W", "tags": "1110111010001000001010101001111100010000111001100100101001011110011001011121111112121222212121211222122211121122221211122121211222111122222211211111111111111111111111111111", "positions_angstrom": [[4.423, 10.224, 12.345], [8.055, 1.112, 9.154], [8.684, 2.021, 15.535], [2.651, 1.291, 7.171], [7.82, 1.927, 12.527], [10.022, 9.938, 13.313], [5.727, 7.892, 11.037], [8.625, 1.405, 6.062], [5.836, 6.559, 11.906], [2.862, 2.906, 7.102], [1.826, 6.92, 8.454], [10.411, 3.842, 6.012], [4.481, 5.111, 10.194], [6.499, 3.457, 7.335], [7.624, 4.631, 7.379], [4.256, 3.054, 6.18], [7.015, 5.874, 6.555], [8.949, 10.359, 5.639], [3.643, 10.293, 13.746], [7.37, 8.236, 5.513], [9.204, 2.048, 11.654], [3.783, 0.12, 7.209], [3.008, 4.513, 9.85], [3.461, 9.398, 6.177], [6.607, 1.242, 13.319], [7.291, 8.768, 8.72], [8.755, 1.414, 7.705], [2.304, 5.606, 12.58], [1.161, 6.213, 13.567], [7.748, 3.823, 10.128], [8.53, 4.034, 18.682], [5.399, 5.052, 11.532], [2.096, 7.242, 5.308], [6.136, 8.044, 7.829], [7.091, 1.838, 5.575], [4.582, 4.316, 12.702], [9.135, 4.276, 6.925], [0.604, 6.722, 5.796], [6.324, 7.329, 6.366], [3.176, 3.6, 8.56], [7.632, 1.803, 17.704], [7.972, 6.979, 14.333], [7.174, 2.402, 9.567], [7.843, 4.937, 8.943], [9.776, 2.42, 5.43], [7.145, 8.088, 10.206], [1.842, 8.288, 9.401], [1.421, 3.504, 6.595], [3.222, 7.095, 7.631], [9.162, 3.478, 10.834], [3.409, 7.758, 6.153], [8.639, 8.682, 7.76], [1.938, 7.413, 16.197], [4.869, 7.239, 5.644], [4.413, 7.914, 10.106], [10.0, 7.893, 5.531], [8.78, 8.806, 6.112], [3.203, 9.9, 11.245], [7.026, 10.352, 8.967], [6.766, 4.289, 11.289], [2.965, 4.118, 12.609], [10.441, 2.082, 12.664], [2.584, 3.578, 11.107], [5.224, 0.85, 6.984], [3.758, 9.966, 8.67], [0.355, 7.962, 16.161], [1.954, 5.689, 9.495], [0.204, 5.249, 5.175], [0.657, 6.54, 7.413], [3.248, 9.012, 9.845], [5.748, 2.313, 6.463], [9.1, 0.915, 10.418], [2.134, 7.091, 14.616], [2.586, 3.096, 13.795], [7.7, 2.559, 24.82], [6.025, 1.919, 14.7], [4.362, 7.916, 20.707], [4.616, 4.374, 20.651], [4.346, 0.887, 20.724], [0.462, 1.51, 18.886], [2.286, 2.625, 16.694], [2.45, 6.064, 24.813], [10.023, 7.664, 20.645], [10.142, 2.562, 24.762], [3.429, 6.024, 20.765], [7.702, 6.058, 24.815], [2.443, 9.563, 24.817], [10.096, 7.814, 22.806], [8.846, 7.811, 24.392], [0.806, 6.095, 21.143], [6.26, 9.559, 23.292], [8.84, 5.812, 20.606], [8.847, 0.808, 24.394], [5.833, 6.14, 17.799], [7.373, 4.305, 23.003], [1.463, 0.805, 14.948], [3.668, 4.608, 18.587], [3.594, 0.81, 24.393], [4.846, 0.809, 22.808], [7.375, 0.806, 23.006], [2.106, 2.521, 18.685], [4.846, 7.808, 22.806], [3.594, 7.812, 24.39], [3.596, 4.311, 24.394], [10.219, 0.913, 20.614], [3.477, 9.654, 21.065], [8.846, 2.637, 20.815], [1.01, 6.064, 23.286], [7.114, 0.421, 16.08], [6.004, 6.176, 20.898], [6.26, 6.058, 23.291], [7.374, 7.81, 23.004], [4.846, 4.309, 22.809], [10.097, 0.81, 22.807], [0.364, 9.52, 21.087], [10.143, 6.063, 24.76], [2.023, 6.154, 19.147], [9.871, 9.556, 18.427], [5.86, 0.744, 19.385], [2.124, 7.814, 22.998], [2.125, 0.813, 23.001], [3.07, 7.943, 19.059], [6.259, 2.556, 23.292], [7.31, 5.924, 19.272], [1.007, 9.563, 23.287], [10.015, 4.043, 16.449], [7.248, 2.383, 19.664], [10.138, 9.563, 24.762], [1.011, 2.562, 23.289], [2.449, 2.563, 24.818], [6.161, 4.129, 19.304], [8.018, 8.111, 20.038], [2.778, 8.783, 16.419], [5.418, 8.604, 19.024], [4.885, 9.559, 24.76], [8.847, 4.307, 24.39], [4.891, 2.559, 24.766], [4.892, 6.063, 24.766], [7.695, 9.559, 24.825], [2.125, 4.312, 23.003], [1.064, 4.273, 19.186], [10.138, 4.225, 20.627], [10.097, 4.308, 22.804], [3.92, 9.515, 17.889], [7.128, 10.361, 14.043], [6.033, 9.466, 21.223], [8.657, 9.372, 15.843], [5.051, 2.745, 17.183], [0.395, 4.918, 14.136], [3.829, 1.873, 15.446], [3.212, 0.642, 18.758], [5.002, 4.582, 17.232], [1.466, 9.57, 13.856], [0.27, 7.447, 13.016], [5.556, 9.062, 12.133], [5.351, 1.064, 12.263], [0.307, 7.238, 18.889], [9.404, 8.411, 17.224], [8.4, 7.01, 17.731], [5.896, 2.541, 21.22], [2.122, 6.181, 17.141], [7.028, 4.346, 16.349], [4.205, 4.837, 15.738], [7.331, 9.643, 17.807], [3.431, 2.69, 20.385], [7.034, 9.594, 19.597], [8.58, 8.43, 13.459], [5.148, 10.495, 16.512], [8.243, 0.368, 20.164], [0.43, 2.817, 14.661], [0.832, 2.535, 21.24], [8.422, 3.373, 16.828]]}, "structure_after_r2SCAN": {"cell_angstrom": [10.5, 10.5, 30.0], "elements": "Si Si O O O O Si Si O Si Si Si O O Si O O O O O Si Si Si O Si Si O O Si Si O Si O O O O O Si Si O O O O O O O O O O O Si O Si O O O Si O O O Si O O O O O O O O Si Si O O O O O Hf Hf Hf O O O Hf O O O O O Hf O Hf O Hf O O O O Hf O O Hf O Hf Hf Hf O O Hf Hf O Hf O O O O O Hf O O O O O Hf Hf Hf O Hf O Hf O O O O O O Hf O O O O O Hf O Hf O O O O O Ce O W Ce O O O O W O O O O O O O W Ce O O Ce O W", "tags": "1110111010001000001010101001111100010000111001100100101001011110011001011121111112121222212121211222122211121122221211122121211222111122222211211111111111111111111111111111", "positions_angstrom": [[4.334, 10.235, 12.29], [8.035, 1.126, 9.156], [8.368, 2.046, 15.493], [2.651, 1.291, 7.171], [7.681, 1.946, 12.503], [9.945, 9.906, 13.529], [5.673, 7.898, 11.003], [8.625, 1.405, 6.062], [5.786, 6.587, 11.907], [2.862, 2.906, 7.102], [1.826, 6.92, 8.454], [10.411, 3.842, 6.012], [4.444, 5.126, 10.194], [6.499, 3.457, 7.335], [7.624, 4.631, 7.379], [4.256, 3.054, 6.18], [7.015, 5.874, 6.555], [8.949, 10.359, 5.639], [3.564, 10.272, 13.692], [7.37, 8.236, 5.513], [9.099, 2.055, 11.686], [3.783, 0.12, 7.209], [2.982, 4.512, 9.849], [3.461, 9.398, 6.177], [6.432, 1.276, 13.261], [7.291, 8.768, 8.72], [8.755, 1.414, 7.705], [2.157, 5.64, 12.556], [0.894, 6.215, 13.419], [7.697, 3.836, 10.139], [8.085, 4.067, 18.576], [5.333, 5.075, 11.55], [2.096, 7.242, 5.308], [6.136, 8.044, 7.829], [7.091, 1.838, 5.575], [4.468, 4.386, 12.715], [9.135, 4.276, 6.925], [0.604, 6.722, 5.796], [6.324, 7.329, 6.366], [3.176, 3.6, 8.56], [7.21, 1.855, 17.591], [7.87, 6.916, 14.463], [7.144, 2.415, 9.551], [7.843, 4.937, 8.943], [9.776, 2.42, 5.43], [7.106, 8.083, 10.197], [1.8, 8.299, 9.365], [1.421, 3.504, 6.595], [3.222, 7.095, 7.631], [9.094, 3.489, 10.873], [3.409, 7.758, 6.153], [8.639, 8.682, 7.76], [1.492, 7.446, 16.092], [4.869, 7.239, 5.644], [4.358, 7.894, 10.077], [10.0, 7.893, 5.531], [8.78, 8.806, 6.112], [3.114, 9.889, 11.204], [7.026, 10.352, 8.967], [6.694, 4.305, 11.284], [2.848, 4.167, 12.612], [10.318, 2.036, 12.71], [2.528, 3.597, 11.104], [5.224, 0.85, 6.984], [3.758, 9.966, 8.67], [-0.1, 7.898, 16.069], [1.936, 5.69, 9.486], [0.204, 5.249, 5.175], [0.657, 6.54, 7.413], [3.207, 9.007, 9.816], [5.748, 2.313, 6.463], [9.053, 0.93, 10.435], [1.753, 7.15, 14.52], [2.424, 3.145, 13.776], [7.195, 2.614, 24.714], [5.766, 1.923, 14.62], [3.89, 7.962, 20.596], [4.152, 4.417, 20.535], [3.905, 0.943, 20.611], [0.02, 1.565, 18.769], [1.81, 2.752, 16.563], [1.945, 6.118, 24.708], [9.576, 7.724, 20.541], [9.636, 2.616, 24.657], [2.96, 6.066, 20.649], [7.197, 6.112, 24.709], [1.938, 9.617, 24.711], [9.59, 7.869, 22.7], [8.341, 7.865, 24.286], [0.338, 6.149, 21.036], [5.754, 9.613, 23.186], [8.382, 5.867, 20.494], [8.342, 0.862, 24.289], [5.369, 6.207, 17.709], [6.867, 4.36, 22.897], [1.47, 0.865, 14.892], [3.234, 4.635, 18.48], [3.088, 0.865, 24.287], [4.34, 0.864, 22.702], [6.87, 0.861, 22.901], [1.664, 2.581, 18.554], [4.341, 7.863, 22.7], [3.088, 7.866, 24.284], [3.091, 4.366, 24.288], [9.757, 0.965, 20.497], [3.011, 9.716, 20.892], [8.386, 2.697, 20.714], [0.505, 6.118, 23.181], [6.782, 0.42, 16.01], [5.53, 6.22, 20.79], [5.755, 6.112, 23.186], [6.868, 7.865, 22.899], [4.34, 4.364, 22.704], [9.592, 0.865, 22.701], [-0.093, 9.577, 20.996], [9.637, 6.117, 24.654], [1.57, 6.188, 19.029], [9.473, 9.568, 18.349], [5.423, 0.796, 19.27], [1.618, 7.869, 22.892], [1.62, 0.868, 22.895], [2.624, 7.986, 18.93], [5.754, 2.611, 23.187], [6.864, 5.946, 19.183], [0.502, 9.618, 23.181], [9.586, 4.15, 16.338], [6.804, 2.426, 19.557], [9.632, 9.618, 24.656], [0.505, 2.617, 23.183], [1.943, 2.617, 24.712], [5.701, 4.167, 19.182], [7.586, 8.209, 20.012], [2.306, 8.844, 16.292], [4.973, 8.666, 18.915], [4.379, 9.613, 24.654], [8.342, 4.362, 24.284], [4.385, 2.613, 24.66], [4.387, 6.117, 24.66], [7.19, 9.614, 24.719], [1.619, 4.367, 22.897], [0.622, 4.318, 19.085], [9.687, 4.277, 20.526], [9.591, 4.363, 22.698], [3.466, 9.546, 17.775], [6.911, 10.38, 13.965], [5.555, 9.535, 21.121], [8.281, 9.387, 15.792], [4.591, 2.786, 17.061], [0.174, 4.901, 14.01], [3.541, 1.824, 15.391], [2.793, 0.718, 18.559], [4.585, 4.652, 17.129], [1.355, 9.608, 13.763], [-0.018, 7.372, 12.776], [5.484, 9.092, 12.065], [5.212, 1.098, 12.158], [-0.154, 7.259, 18.77], [8.996, 8.397, 17.176], [7.927, 7.044, 17.7], [5.429, 2.594, 21.104], [1.738, 6.224, 17.033], [6.595, 4.368, 16.248], [3.827, 4.966, 15.631], [6.938, 9.664, 17.727], [2.968, 2.728, 20.275], [6.573, 9.641, 19.504], [8.376, 8.339, 13.491], [4.762, 10.511, 16.41], [7.79, 0.434, 20.036], [0.247, 2.87, 14.719], [0.356, 2.589, 21.133], [8.02, 3.424, 16.724]]}, "run_times": ["melt and quench of 2 cells with the learned potential PET-MAD, 64 runs (172 atoms): 3,196 to 5,453 s each on 4 vCPUs (AMD EPYC).", "r²SCAN relaxation, 128 runs (172 atoms): 432 to 8,788 s each on 16 vCPUs (AMD EPYC, Intel Xeon).", "HSE06 single point, 4 runs (172 atoms): 599 to 1,943 s each on 16 vCPUs (AMD EPYC, Intel Xeon)."]}